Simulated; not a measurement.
{"fragment": "SiO", "formula": "SiO", "face": "CoAl(110)", "about": "Part of a survey of atoms and small clusters of C, B, Si and P, some with N or O, which a precursor or co-reactant might leave in the thermal atomic layer deposition of CoAl on itself. The slab was cut from the crystal at rev-vdW-DF2's lattice (a = 2.839 Å), and is 6.2 Å thick, with its lowest 50% of atoms held and Al and Co outermost. It's the face that NiAl and RhAl have lowest in rev-vdW-DF2, and its surface energy is 5% above that of CoAl's own lowest, (210), at the middle of the film's range of chemical potentials. In rev-vdW-DF2's tests of this slab with Cl, CO and an adatom, a finer k-mesh than the energies' moved an energy of adsorption by up to 0.02 eV (0.8%), a wider cell (where the site was the same) by 0.006 eV (0.3%), and more held layers by 0.04 eV (1.9%), where the percentages are of those energies' mean size. The clean slab has no moment in rev-vdW-DF2, but r²SCAN+rVV10 has a magnetic state that is 41 meV an atom lower, which isn't used.", "method": "Plane-wave PAW DFT. rev-vdW-DF2 made the structures and vibrations, from starts that learned potentials proposed, and r²SCAN+rVV10, optB88-vdW and RPBE are single points on those structures. optB88-vdW is close kin to rev-vdW-DF2, so their agreement shows little, and RPBE has no dispersion, so it binds large fragments too weakly. A star marks what is adsorbed. Each fragment is alone in its cell on a clean face, where a film that grows is crowded and rough. Energies are electronic, with no zero-point energy unless they say so. The slab is Al32Co32, with its lowest 32 atoms held, in a cell of 0.91 nm² by 22.5 Å, with a dipole correction. Its k-mesh is 2×2 shifted for structures and 3×3 shifted for energies, which are extrapolated from a Gaussian smearing of 0.2 eV. Each energy had a search for lower electronic states. rev-vdW-DF2's also tested for a magnet, and the other methods have spin only where it found one. Free molecules and solids were relaxed in rev-vdW-DF2 too, in cells and meshes of their own, and each method has one cutoff for them and the slab. Atoms count as bonded within 1.22 times the sum of their covalent radii plus 0.1 Å, and hollows of different stacking aren't told apart. Wavenumbers are with the slab held still, so by the reduced mass the stretch of a bond to one of its atoms is too low, by up to about half where that atom is much the lighter.", "search": "The learned potential PET-MAD relaxed 40 starts, which were made by docking it at random sites. It then tried 16 changes to the lowest. Another learned potential relaxed 48 more starts. DFT relaxed 5 of the proposed structures.", "known_errors": ["Against 9 binding energies of H, O and small molecules on Ru, Rh and Ir, derived from measurements, the mean absolute error was 0.33 eV (29% of the mean size) in rev-vdW-DF2, 0.49 (43%) in r²SCAN+rVV10, 0.33 (29%) in optB88-vdW and 0.29 (25%) in RPBE. In rev-vdW-DF2, all of them were too strong. RPBE's error is mostly that of NH₃ and two alkanes, which it binds too weakly or not at all. In rev-vdW-DF2, 7 differences between them of over 0.2 eV (0.61 on average) were 25% off, and 100% had the right sign. So rev-vdW-DF2 missed our pass mark (0.2 eV and 25%, with differences under 50% off and 85% right in sign). Trends between faces are barely tested. No measured case had a halogen, a precursor or a large ligand, or was on Mo or a compound.", "No measured case had B, Si, P, a bare cluster or a C–C scission, and the error in an energy of formation grows with each atom.", "A random 75 early fragments were searched again, about three times as hard and from another seed. In rev-vdW-DF2 that found a state over 0.1 eV lower (3% of a mean formation energy) in 6 of them, by at most 0.8 eV. The larger ones among them had had about 50 to 65 starts on PET-MAD, where later ones have 112."], "adsorption_energy_eV": {"reaction": "SiO(g) → SiO*", "rev-vdW-DF2": -2.79, "r²SCAN+rVV10": -3.23, "optB88-vdW": -2.7, "RPBE": -2.1, "range": "1.13 eV, 42% of their mean size (0.53 eV without RPBE)", "signs": "agree"}, "formation_energy_eV": {"reaction": "H2O(g) + SiH4(g) → SiO* + 3 H2(g)", "rev-vdW-DF2": -1.48, "r²SCAN+rVV10": -1.47, "optB88-vdW": -1.48, "RPBE": -0.74, "range": "0.74 eV, 57% of their mean size (0.01 eV without RPBE)", "signs": "agree"}, "desorption": {"about": "Whole, by detailed balance with an ideal gas, assuming that every collision sticks with no barrier, on 15 sites a nm². It may react sooner. The adsorbate's atoms vibrate harmonically on a rigid slab, with imaginary modes and those under 50 cm⁻¹ raised to that, which understates the entropy of what is loosely bound.", "°C": [200, 300, 400], "rev-vdW-DF2_zero_point_change_on_adsorbing_eV": 0.04, "free_energy_of_adsorption_at_10_Pa_eV": {"rev-vdW-DF2": [-1.56, -1.31, -1.07], "r²SCAN+rVV10": [-2.0, -1.75, -1.51], "optB88-vdW": [-1.48, -1.23, -0.99], "RPBE": [-0.88, -0.63, -0.38]}, "log10_rate_constant_per_s": {"rev-vdW-DF2": [-12.5, -7.5, -4.0], "r²SCAN+rVV10": [-17.2, -11.4, -7.3], "optB88-vdW": [-11.7, -6.8, -3.4], "RPBE": [-5.2, -1.5, 1.1], "range": [12.0, 9.9, 8.4], "range_without_RPBE": [5.5, 4.6, 3.9]}}, "in_rev-vdW-DF2": {"bonded": "O to 1 Al and 1 Co; Si to 2 Al and 2 Co", "bonds_to_the_slab_Å": {"O1–Al(s)": [1.9], "O1–Co(s)": [2.11], "Si2–Co(s)": [2.22, 2.42], "Si2–Al(s)": [2.69, 2.72]}, "own_bonds_Å": {"O1–Si2": 1.7}, "bader_charge_e": -0.74, "bader_charges_e": {"O1": -1.55, "Si2": 0.81}, "work_function_eV": {"clean": 5.0, "with_it": 4.98}, "d_band_centre_of_the_bonded_atoms_when_clean_eV": -0.72, "largest_move_of_a_slab_atom_Å": 0.13, "wavenumbers_cm-1": "145 172 226 269 371 670", "poses_and_their_eV_above_it_on_the_structures_mesh": [["O to 1 Al and 1 Co; Si to 2 Al and 2 Co", 0.0], ["O to 1 Al; Si to 2 Al and 2 Co", 0.04], ["Si to 2 Al and 2 Co", 0.14]], "structure_Å": "O1 0.00 0.00 1.45; Si2 -0.38 1.64 1.67; Al(s) 1.25 0.21 0.03; Co(s) -1.33 0.35 -0.15; Al(s) -2.21 2.64 -0.04; Co(s) 0.33 2.65 -0.17"}, "run_times": ["a search for a fragment's poses with the learned potential PET-MAD (66 atoms): 341 s on 16 vCPUs (AMD EPYC).", "relaxations with a learned potential, and not DFT (66 atoms): 5 s on one shared H100.", "rev-vdW-DF2 relaxation of a slab, 6 runs (64 to 66 atoms): 17 to 66 s each on 16 vCPUs (AMD EPYC, Intel Xeon).", "rev-vdW-DF2 single point on a slab, with a search for lower electronic states, 4 runs (64 to 66 atoms): 11 to 524 s each on 16 vCPUs (AMD EPYC, Intel Xeon).", "r²SCAN+rVV10 single point on a slab, with a search for lower electronic states, 2 runs (64 to 66 atoms): 62 to 86 s each on 16 vCPUs (AMD EPYC).", "optB88-vdW single point on a slab, with a search for lower electronic states, 2 runs (64 to 66 atoms): 23 to 24 s each on 16 vCPUs (AMD EPYC).", "RPBE single point on a slab, with a search for lower electronic states, 2 runs (64 to 66 atoms): 15 to 61 s each on 16 vCPUs (AMD EPYC, Intel Xeon).", "rev-vdW-DF2 force constants of an adsorbate by finite differences in the DFT code (66 atoms): 120 s on 16 vCPUs (AMD EPYC)."]}